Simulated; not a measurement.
{"material": "amorphous Ge₀.₆Mg₀.₄O₁.₃₇N₀.₁₅ on SiGe₃", "family": "amorphous insulators on silicon, germanium and other cubic channels", "design": {"channel": "SiGe3", "host": "Ge", "guest": "Mg", "share": 0.4, "nitrogen": 0.1}, "what": "one periodic stack of amorphous Ge₀.₆Mg₀.₄O₁.₃₇N₀.₁₅ and SiGe₃(001), with two interfaces", "formula": "Mg23Ge98N10O92Si24", "method": "A stack is periodic, with two abrupt interfaces on SiGe₃(001), and has no native oxide, interlayer, hydrogen or fixed charge. The insulator has just enough extra anions to take the electrons of the faces' cut bonds. The channel is an unstrained, ordered cell of eight atoms, and not a random alloy. The insulator was melted and quenched between the faces by the learned potential PET-MAD, with every mass set to 25 u, under restraints that keep the channel whole, its back bonds free of anions, the anions apart and the film unpolarised. Then r²SCAN relaxed it for up to about eight steps at one k-point, with the channel's inner planes held, and lined up the two sides by the potentials at their atoms. The insulator's edges are medians over 6 cells of the glass alone, which PET-MAD quenched and r²SCAN relaxed. They are from PBE0 with 1/ε∞ of exact exchange, in one snapshot of PET-MAD's zero-point and 300 K vibrations. The channel's edges are HSE06's at r²SCAN's lattice, with the valence edge raised as spin–orbit coupling raises r²SCAN's. The code is our DFT code, but for the channel's lattice and spin–orbit shift and the glass's ε∞, which are VASP's.", "check_against_measurements": {"summary": "This method failed its check, against internal photoemission from one group on 12 channels and photoemission from seven groups on silicon. Between channels, a change in the insulator's conduction edge over the channel's valence edge was 0.68 eV off (root mean square), where 0.5 was allowed and predicting no change gives 0.70. A change of insulator was 0.69 eV off for electrons, against 0.64, and 0.87 for holes, against 0.92. Without silica, both were about twice as far off as predicting no change. Against internal photoemission, the conduction edges of insulators other than silica lay 0.5 eV too low on silicon, on average, and 0.5 eV too high on germanium. Barriers for holes were 0.7 eV too high on average, and Al₂O₃'s and HfO₂'s on silicon 0.9 to 2.3 eV too high. Nine of the alloy channels weren't compared, SiGe among them. The channel's gap, which the barrier for electrons subtracts, is unchecked, as are the density, the permittivity and the bonds.", "properties": {}}, "caveats": ["The potential feels no long-range field, and it sets where the ions near the interface end up, and so the interface's dipole. Melting eight pairs again in r²SCAN moved their mean barriers by up to 0.7 eV, and the standard errors leave that out.", "A stack has a gap if r²SCAN gives it over 0.3 eV at its one k-point. The others are averaged in, and the mean is unsound if they are the majority.", "By our own rule, a cell is partly crystallised if its cations' strongest Bragg peak is over half a perfect crystal's. Glassy ones have 0.15 to 0.4 of it, and some lie between.", "The hybrid's gaps of these glasses can miss those of real films by about 2 eV either way. Silica's is 9.9 eV against a measured 8.9 (Afanas'ev and Stesmans, 2000)."], "this_stack": {"electron_barrier_ev": 1.167, "hole_barrier_ev": 3.518, "r2scan_gap_at_one_k_point_ev": 0.052}, "mean_of_all_stacks": {"electron_barrier_ev": 1.176, "hole_barrier_ev": 3.507, "percent_with_a_gap": 50.0}, "partly_crystallised": false, "strongest_bragg_peak_of_the_cations": 0.204, "mean_atom_of_the_channel_faces": {"bonds_to_insulator_anions": 2.062, "bonds_to_insulator_cations": 0.125, "bonds_along_the_face": 0.0, "share_with_under_four_bonds": 0.0}, "largest_force_left_ev_angstrom": 0.492, "quench_ps": 14.7, "structure_from_learned_potential": {"lattice_angstrom": [[11.229, 0.0, 0.0], [0.0, 11.229, 0.0], [0.0, 0.0, 33.848]], "sites_fractional": [["Ge", 0.9842, 0.989, 0.4111], ["Ge", 0.2601, 0.2908, 0.4121], ["Ge", 0.9819, 0.4605, 0.4117], ["Ge", 0.2501, 0.7793, 0.4225], ["Ge", 0.4929, 0.9786, 0.4132], ["Ge", 0.7433, 0.2808, 0.4121], ["Ge", 0.485, 0.4764, 0.4062], ["Ge", 0.7665, 0.7687, 0.4214], ["Ge", 0.3653, 0.1223, 0.3765], ["Ge", 0.3607, 0.6312, 0.3773], ["Ge", 0.8563, 0.1248, 0.3738], ["Ge", 0.8751, 0.6233, 0.3776], ["Si", 0.123, 0.3787, 0.366], ["Si", 0.1276, 0.8789, 0.3722], ["Si", 0.6188, 0.3745, 0.3641], ["Si", 0.6261, 0.8632, 0.3731], ["Si", 0.2481, 0.0015, 0.3323], ["Si", 0.249, 0.5055, 0.3314], ["Si", 0.7431, 0.994, 0.3325], ["Si", 0.751, 0.5045, 0.332], ["Ge", 0.9952, 0.2426, 0.3318], ["Ge", 0.0007, 0.7482, 0.3339], ["Ge", 0.4927, 0.2403, 0.331], ["Ge", 0.4966, 0.7442, 0.3333], ["Ge", 0.1264, 0.1236, 0.2903], ["Ge", 0.3736, 0.3764, 0.2903], ["Ge", 0.1264, 0.6236, 0.2903], ["Ge", 0.3736, 0.8764, 0.2903], ["Ge", 0.6264, 0.1236, 0.2903], ["Ge", 0.8736, 0.3764, 0.2903], ["Ge", 0.6264, 0.6236, 0.2903], ["Ge", 0.8736, 0.8764, 0.2903], ["Ge", 0.0014, 0.9986, 0.2479], ["Ge", 0.2486, 0.2514, 0.2479], ["Ge", 0.0014, 0.4986, 0.2479], ["Ge", 0.2486, 0.7514, 0.2479], ["Ge", 0.5014, 0.9986, 0.2479], ["Ge", 0.7486, 0.2514, 0.2479], ["Ge", 0.5014, 0.4986, 0.2479], ["Ge", 0.7486, 0.7514, 0.2479], ["Ge", 0.3736, 0.1236, 0.2064], ["Ge", 0.3736, 0.6236, 0.2064], ["Ge", 0.8736, 0.1236, 0.2064], ["Ge", 0.8736, 0.6236, 0.2064], ["Si", 0.1264, 0.3764, 0.2064], ["Si", 0.1264, 0.8764, 0.2064], ["Si", 0.6264, 0.3764, 0.2064], ["Si", 0.6264, 0.8764, 0.2064], ["Si", 0.2486, 0.9986, 0.1659], ["Si", 0.2486, 0.4986, 0.1659], ["Si", 0.7486, 0.9986, 0.1659], ["Si", 0.7486, 0.4986, 0.1659], ["Ge", 0.0014, 0.2514, 0.1659], ["Ge", 0.0014, 0.7514, 0.1659], ["Ge", 0.5014, 0.2514, 0.1659], ["Ge", 0.5014, 0.7514, 0.1659], ["Ge", 0.1264, 0.1236, 0.1244], ["Ge", 0.3736, 0.3764, 0.1244], ["Ge", 0.1264, 0.6236, 0.1244], ["Ge", 0.3736, 0.8764, 0.1244], ["Ge", 0.6264, 0.1236, 0.1244], ["Ge", 0.8736, 0.3764, 0.1244], ["Ge", 0.6264, 0.6236, 0.1244], ["Ge", 0.8736, 0.8764, 0.1244], ["Ge", 0.9921, 0.0046, 0.0792], ["Ge", 0.2491, 0.2514, 0.0825], ["Ge", 0.0094, 0.4974, 0.0814], ["Ge", 0.2499, 0.748, 0.08], ["Ge", 0.5056, 0.9958, 0.0835], ["Ge", 0.7513, 0.253, 0.0803], ["Ge", 0.5062, 0.5039, 0.08], ["Ge", 0.7505, 0.7503, 0.0806], ["Ge", 0.3763, 0.1233, 0.0444], ["Ge", 0.3809, 0.6226, 0.035], ["Ge", 0.856, 0.1228, 0.0323], ["Ge", 0.8907, 0.6281, 0.0406], ["Si", 0.1453, 0.3836, 0.0389], ["Si", 0.1281, 0.8858, 0.0419], ["Si", 0.6481, 0.3944, 0.0389], ["Si", 0.6442, 0.8963, 0.0419], ["Si", 0.2709, 0.9861, 0.003], ["Si", 0.3031, 0.4588, 0.9936], ["Si", 0.7174, 0.1024, 0.9729], ["Si", 0.8037, 0.4924, 0.9946], ["Ge", 0.001, 0.2718, 0.0006], ["Ge", 0.0142, 0.7616, 0.9984], ["Ge", 0.5065, 0.2611, 0.0102], ["Ge", 0.493, 0.7926, 0.0038], ["Mg", 0.8342, 0.7085, 0.9257], ["O", 0.2532, 0.4496, 0.6715], ["Ge", 0.6165, 0.8798, 0.9254], ["O", 0.7926, 0.3839, 0.6642], ["O", 0.207, 0.2104, 0.7302], ["Mg", 0.7466, 0.0692, 0.6859], ["O", 0.1755, 0.2707, 0.4556], ["O", 0.4322, 0.6165, 0.645], ["O", 0.7925, 0.1804, 0.9408], ["Ge", 0.9488, 0.4957, 0.779], ["O", 0.6796, 0.673, 0.6565], ["Ge", 0.5604, 0.6741, 0.6221], ["Ge", 0.1296, 0.1167, 0.9302], ["O", 0.5451, 0.0685, 0.5714], ["Mg", 0.7167, 0.6184, 0.761], ["Ge", 0.4777, 0.5051, 0.5526], ["O", 0.8637, 0.0234, 0.5849], ["Ge", 0.181, 0.0829, 0.8369], ["Mg", 0.0615, 0.629, 0.8567], ["O", 0.0798, 0.7382, 0.738], ["Ge", 0.326, 0.6843, 0.849], ["O", 0.9121, 0.3613, 0.8053], ["Ge", 0.1924, 0.5557, 0.5591], ["O", 0.1241, 0.4364, 0.5904], ["Ge", 0.6444, 0.5781, 0.4831], ["O", 0.5531, 0.5483, 0.7741], ["O", 0.2216, 0.8553, 0.7822], ["O", 0.3777, 0.1092, 0.4844], ["O", 0.1145, 0.1362, 0.6626], ["Mg", 0.9209, 0.9121, 0.8518], ["N", 0.9168, 0.2815, 0.8804], ["O", 0.8763, 0.8949, 0.7927], ["O", 0.4469, 0.9023, 0.7557], ["Ge", 0.0757, 0.1354, 0.7148], ["N", 0.943, 0.6258, 0.8066], ["O", 0.9517, 0.2228, 0.7301], ["N", 0.1272, 0.6999, 0.5625], ["O", 0.7131, 0.0417, 0.7431], ["Mg", 0.1711, 0.3788, 0.7184], ["O", 0.9498, 0.8857, 0.5221], ["O", 0.0482, 0.9869, 0.7236], ["O", 0.3445, 0.5395, 0.5753], ["Mg", 0.0434, 0.8987, 0.7731], ["O", 0.167, 0.7494, 0.4625], ["O", 0.4019, 0.8169, 0.8352], ["O", 0.635, 0.9275, 0.8102], ["O", 0.7146, 0.7142, 0.4679], ["Ge", 0.1402, 0.2806, 0.5761], ["Mg", 0.1084, 0.826, 0.6847], ["O", 0.3903, 0.3688, 0.4297], ["N", 0.2178, 0.6293, 0.812], ["O", 0.223, 0.6826, 0.8892], ["Ge", 0.6591, 0.1861, 0.7631], ["O", 0.5138, 0.2074, 0.7446], ["O", 0.713, 0.7819, 0.7384], ["O", 0.4803, 0.4556, 0.7061], ["O", 0.2096, 0.4951, 0.5121], ["O", 0.8736, 0.1475, 0.6562], ["Mg", 0.9944, 0.0525, 0.6277], ["O", 0.6978, 0.7784, 0.8974], ["O", 0.0695, 0.8948, 0.6283], ["Ge", 0.4017, 0.4687, 0.659], ["Mg", 0.6503, 0.0571, 0.8488], ["O", 0.0354, 0.5576, 0.9121], ["O", 0.1783, 0.2617, 0.527], ["Ge", 0.418, 0.5203, 0.7491], ["O", 0.0377, 0.0479, 0.4555], ["Mg", 0.5429, 0.1695, 0.4792], ["Ge", 0.3955, 0.8141, 0.7145], ["O", 0.5333, 0.8116, 0.5997], ["Mg", 0.892, 0.0038, 0.4857], ["Ge", 0.6761, 0.804, 0.6859], ["N", 0.3212, 0.0752, 0.8099], ["O", 0.7852, 0.5553, 0.9526], ["O", 0.8108, 0.0382, 0.8697], ["O", 0.7033, 0.9677, 0.9576], ["O", 0.8908, 0.7618, 0.5923], ["N", 0.6827, 0.6644, 0.8213], ["Ge", 0.2104, 0.7083, 0.7626], ["Mg", 0.8273, 0.333, 0.4876], ["O", 0.9991, 0.0404, 0.9168], ["O", 0.3714, 0.89, 0.9924], ["O", 0.597, 0.5656, 0.5849], ["O", 0.5861, 0.0297, 0.4492], ["Ge", 0.5637, 0.9193, 0.5627], ["O", 0.6025, 0.5311, 0.4355], ["O", 0.5349, 0.776, 0.9536], ["Ge", 0.7756, 0.2518, 0.6366], ["O", 0.8436, 0.4872, 0.74], ["Mg", 0.9008, 0.4416, 0.9186], ["Mg", 0.7032, 0.4317, 0.5631], ["Ge", 0.3661, 0.9567, 0.4951], ["O", 0.1485, 0.6948, 0.9759], ["O", 0.0814, 0.2457, 0.9547], ["N", 0.3261, 0.4049, 0.772], ["Ge", 0.3556, 0.926, 0.7968], ["O", 0.2622, 0.4972, 0.949], ["Ge", 0.8832, 0.1365, 0.9009], ["Mg", 0.0965, 0.499, 0.6482], ["O", 0.726, 0.28, 0.727], ["O", 0.2548, 0.2177, 0.6045], ["N", 0.871, 0.3613, 0.4291], ["O", 0.2748, 0.8658, 0.6905], ["Ge", 0.8268, 0.6377, 0.8437], ["O", 0.1089, 0.2079, 0.8141], ["O", 0.4791, 0.3489, 0.6394], ["O", 0.4687, 0.8773, 0.5225], ["Mg", 0.7663, 0.3462, 0.8424], ["O", 0.6924, 0.1917, 0.8128], ["Ge", 0.1645, 0.609, 0.9339], ["Ge", 0.2748, 0.1445, 0.652], ["Ge", 0.2103, 0.4674, 0.802], ["Mg", 0.1132, 0.8122, 0.5136], ["O", 0.4481, 0.5918, 0.856], ["Ge", 0.0198, 0.3065, 0.8405], ["O", 0.8211, 0.5054, 0.871], ["O", 0.7644, 0.9115, 0.6679], ["O", 0.5352, 0.3604, 0.5527], ["N", 0.3479, 0.6645, 0.737], ["O", 0.8446, 0.1532, 0.5116], ["O", 0.1245, 0.4296, 0.8447], ["O", 0.4016, 0.3563, 0.9843], ["Mg", 0.186, 0.1236, 0.4896], ["O", 0.0121, 0.1913, 0.5845], ["N", 0.7638, 0.2745, 0.5842], ["Mg", 0.5703, 0.2996, 0.6931], ["O", 0.5215, 0.8251, 0.6845], ["O", 0.3748, 0.8871, 0.4425], ["O", 0.9753, 0.3695, 0.5136], ["Mg", 0.5405, 0.2263, 0.5981], ["O", 0.0703, 0.6679, 0.6485], ["O", 0.7362, 0.4809, 0.5088], ["O", 0.2186, 0.955, 0.5098], ["O", 0.5896, 0.1679, 0.9768], ["O", 0.0832, 0.4921, 0.4495], ["Mg", 0.3493, 0.2113, 0.7673], ["Ge", 0.8808, 0.3526, 0.7078], ["O", 0.9024, 0.3885, 0.9798], ["Ge", 0.7366, 0.9101, 0.7724], ["O", 0.9244, 0.8051, 0.9607], ["O", 0.0201, 0.405, 0.6886], ["O", 0.6744, 0.2629, 0.4587], ["O", 0.605, 0.4013, 0.8401], ["O", 0.0763, 0.9689, 0.8318], ["Ge", 0.8663, 0.1698, 0.5618], ["Ge", 0.8513, 0.8797, 0.5621], ["O", 0.7059, 0.8792, 0.5434], ["O", 0.5546, 0.9603, 0.8866], ["O", 0.9165, 0.7422, 0.8717], ["O", 0.2188, 0.0353, 0.9616], ["Ge", 0.0476, 0.7535, 0.6063], ["O", 0.5069, 0.5874, 0.5089], ["O", 0.0976, 0.4676, 0.7635], ["Mg", 0.5908, 0.8087, 0.8495], ["Ge", 0.5756, 0.5432, 0.8285], ["Ge", 0.1107, 0.3892, 0.4909], ["O", 0.2041, 0.141, 0.8858], ["O", 0.6394, 0.1842, 0.653], ["O", 0.866, 0.8925, 0.4352]]}, "structure_after_r2scan": {"lattice_angstrom": [[11.229, 0.0, 0.0], [0.0, 11.229, 0.0], [0.0, 0.0, 33.848]], "sites_fractional": [["Ge", 0.9871, 0.9855, 0.4091], ["Ge", 0.2641, 0.2894, 0.4128], ["Ge", 0.9792, 0.4554, 0.413], ["Ge", 0.2509, 0.7752, 0.4209], ["Ge", 0.4969, 0.9774, 0.4158], ["Ge", 0.7374, 0.2748, 0.4153], ["Ge", 0.4862, 0.4735, 0.4077], ["Ge", 0.7669, 0.7665, 0.4205], ["Ge", 0.3696, 0.1214, 0.3781], ["Ge", 0.3636, 0.628, 0.3775], ["Ge", 0.8574, 0.1246, 0.3743], ["Ge", 0.8752, 0.6201, 0.3777], ["Si", 0.1242, 0.3772, 0.367], ["Si", 0.1293, 0.8757, 0.371], ["Si", 0.6189, 0.3704, 0.3657], ["Si", 0.6254, 0.8642, 0.3736], ["Si", 0.2499, 0.0027, 0.3326], ["Si", 0.2484, 0.5043, 0.3316], ["Si", 0.7434, 0.9948, 0.3326], ["Si", 0.7497, 0.5017, 0.3326], ["Ge", 0.9952, 0.2436, 0.3322], ["Ge", 0.9995, 0.7458, 0.3334], ["Ge", 0.4927, 0.2403, 0.3312], ["Ge", 0.4972, 0.7443, 0.3334], ["Ge", 0.1264, 0.1236, 0.2903], ["Ge", 0.3736, 0.3764, 0.2903], ["Ge", 0.1264, 0.6236, 0.2903], ["Ge", 0.3736, 0.8764, 0.2903], ["Ge", 0.6264, 0.1236, 0.2903], ["Ge", 0.8736, 0.3764, 0.2903], ["Ge", 0.6264, 0.6236, 0.2903], ["Ge", 0.8736, 0.8764, 0.2903], ["Ge", 0.0014, 0.9986, 0.2479], ["Ge", 0.2486, 0.2514, 0.2479], ["Ge", 0.0014, 0.4986, 0.2479], ["Ge", 0.2486, 0.7514, 0.2479], ["Ge", 0.5014, 0.9986, 0.2479], ["Ge", 0.7486, 0.2514, 0.2479], ["Ge", 0.5014, 0.4986, 0.2479], ["Ge", 0.7486, 0.7514, 0.2479], ["Ge", 0.3736, 0.1236, 0.2064], ["Ge", 0.3736, 0.6236, 0.2064], ["Ge", 0.8736, 0.1236, 0.2064], ["Ge", 0.8736, 0.6236, 0.2064], ["Si", 0.1264, 0.3764, 0.2064], ["Si", 0.1264, 0.8764, 0.2064], ["Si", 0.6264, 0.3764, 0.2064], ["Si", 0.6264, 0.8764, 0.2064], ["Si", 0.2486, 0.9986, 0.1659], ["Si", 0.2486, 0.4986, 0.1659], ["Si", 0.7486, 0.9986, 0.1659], ["Si", 0.7486, 0.4986, 0.1659], ["Ge", 0.0014, 0.2514, 0.1659], ["Ge", 0.0014, 0.7514, 0.1659], ["Ge", 0.5014, 0.2514, 0.1659], ["Ge", 0.5014, 0.7514, 0.1659], ["Ge", 0.1264, 0.1236, 0.1244], ["Ge", 0.3736, 0.3764, 0.1244], ["Ge", 0.1264, 0.6236, 0.1244], ["Ge", 0.3736, 0.8764, 0.1244], ["Ge", 0.6264, 0.1236, 0.1244], ["Ge", 0.8736, 0.3764, 0.1244], ["Ge", 0.6264, 0.6236, 0.1244], ["Ge", 0.8736, 0.8764, 0.1244], ["Ge", 0.9912, 0.0041, 0.08], ["Ge", 0.2469, 0.2517, 0.0835], ["Ge", 0.0065, 0.4989, 0.0816], ["Ge", 0.2476, 0.7485, 0.0802], ["Ge", 0.5024, 0.9985, 0.0842], ["Ge", 0.7513, 0.2532, 0.081], ["Ge", 0.5043, 0.5051, 0.0808], ["Ge", 0.7517, 0.7487, 0.0811], ["Ge", 0.3701, 0.1217, 0.0447], ["Ge", 0.3771, 0.6224, 0.0358], ["Ge", 0.8554, 0.1217, 0.0334], ["Ge", 0.8863, 0.6262, 0.039], ["Si", 0.1404, 0.3816, 0.04], ["Si", 0.1232, 0.8838, 0.0417], ["Si", 0.6446, 0.3937, 0.0403], ["Si", 0.6374, 0.8905, 0.0439], ["Si", 0.267, 0.9827, 0.0035], ["Si", 0.2979, 0.4567, 0.9967], ["Si", 0.7147, 0.1012, 0.976], ["Si", 0.7944, 0.4863, 0.9952], ["Ge", 0.9971, 0.2688, 0.0029], ["Ge", 0.0109, 0.7592, 0.9976], ["Ge", 0.5034, 0.2602, 0.0137], ["Ge", 0.4892, 0.7897, 0.0053], ["Mg", 0.8377, 0.6868, 0.9232], ["O", 0.2513, 0.4599, 0.6735], ["Ge", 0.6223, 0.8747, 0.9292], ["O", 0.7807, 0.3583, 0.6567], ["O", 0.1895, 0.1977, 0.7298], ["Mg", 0.7803, 0.0805, 0.6993], ["O", 0.1732, 0.2661, 0.4548], ["O", 0.4322, 0.6246, 0.6461], ["O", 0.7806, 0.1767, 0.9411], ["Ge", 0.9122, 0.4664, 0.7703], ["O", 0.6727, 0.6888, 0.6563], ["Ge", 0.5567, 0.6858, 0.6209], ["Ge", 0.1166, 0.1118, 0.9319], ["O", 0.5409, 0.0781, 0.554], ["Mg", 0.6806, 0.6189, 0.7676], ["Ge", 0.4786, 0.5128, 0.5521], ["O", 0.8654, 0.0178, 0.5797], ["Ge", 0.1627, 0.0731, 0.8383], ["Mg", 0.0333, 0.5874, 0.8644], ["O", 0.0636, 0.7267, 0.7377], ["Ge", 0.2979, 0.6649, 0.8477], ["O", 0.8891, 0.3384, 0.8023], ["Ge", 0.1935, 0.5514, 0.5574], ["O", 0.1337, 0.4278, 0.5893], ["Ge", 0.6495, 0.5771, 0.483], ["O", 0.5349, 0.5201, 0.7798], ["O", 0.2017, 0.8423, 0.7846], ["O", 0.3746, 0.0982, 0.4828], ["O", 0.1118, 0.1148, 0.6596], ["Mg", 0.8998, 0.8987, 0.8508], ["N", 0.8985, 0.2697, 0.8793], ["O", 0.8569, 0.8812, 0.7929], ["O", 0.4323, 0.8885, 0.7598], ["Ge", 0.0696, 0.1158, 0.711], ["N", 0.8491, 0.5976, 0.7881], ["O", 0.9319, 0.1937, 0.7209], ["N", 0.1196, 0.6908, 0.5608], ["O", 0.6861, 0.0225, 0.7467], ["Mg", 0.1663, 0.3687, 0.7161], ["O", 0.9477, 0.8742, 0.5191], ["O", 0.0369, 0.9702, 0.7223], ["O", 0.3454, 0.5515, 0.5741], ["Mg", 0.0242, 0.8849, 0.7723], ["O", 0.1728, 0.7393, 0.4616], ["O", 0.3789, 0.7987, 0.8386], ["O", 0.6184, 0.9113, 0.8152], ["O", 0.7223, 0.7113, 0.4678], ["Ge", 0.1456, 0.2722, 0.5745], ["Mg", 0.0954, 0.814, 0.684], ["O", 0.3891, 0.3707, 0.4322], ["N", 0.1868, 0.6177, 0.8105], ["O", 0.1989, 0.6614, 0.8893], ["Ge", 0.6227, 0.1666, 0.7604], ["O", 0.4789, 0.1932, 0.7432], ["O", 0.6796, 0.7736, 0.7414], ["O", 0.4745, 0.4507, 0.7074], ["O", 0.2153, 0.4838, 0.5118], ["O", 0.8594, 0.1366, 0.6504], ["Mg", 0.9866, 0.0415, 0.6241], ["O", 0.7079, 0.7809, 0.9003], ["O", 0.0637, 0.8849, 0.627], ["Ge", 0.3995, 0.4766, 0.6599], ["Mg", 0.6306, 0.0472, 0.8505], ["O", 0.0211, 0.5451, 0.9219], ["O", 0.1848, 0.2521, 0.5259], ["Ge", 0.4037, 0.5057, 0.7505], ["O", 0.0428, 0.0406, 0.4537], ["Mg", 0.5479, 0.1464, 0.4887], ["Ge", 0.387, 0.805, 0.7167], ["O", 0.5326, 0.827, 0.599], ["Mg", 0.8955, 0.9942, 0.4826], ["Ge", 0.6636, 0.8135, 0.6884], ["N", 0.3038, 0.0605, 0.8126], ["O", 0.7726, 0.5391, 0.9516], ["O", 0.7949, 0.03, 0.8703], ["O", 0.7022, 0.964, 0.9629], ["O", 0.8828, 0.7582, 0.5905], ["N", 0.6481, 0.6537, 0.8312], ["Ge", 0.1953, 0.6989, 0.7616], ["Mg", 0.8278, 0.3289, 0.4894], ["O", 0.9842, 0.0355, 0.921], ["O", 0.3698, 0.8895, 0.9927], ["O", 0.5952, 0.5725, 0.5854], ["O", 0.5896, 0.0131, 0.454], ["Ge", 0.5595, 0.9222, 0.557], ["O", 0.607, 0.5251, 0.4364], ["O", 0.5399, 0.7683, 0.9564], ["Ge", 0.7536, 0.2279, 0.6279], ["O", 0.8382, 0.4367, 0.7269], ["Mg", 0.8876, 0.4222, 0.9203], ["Mg", 0.7023, 0.4303, 0.5639], ["Ge", 0.3603, 0.9462, 0.4934], ["O", 0.1497, 0.6944, 0.9776], ["O", 0.0713, 0.2431, 0.9558], ["N", 0.3001, 0.3939, 0.7703], ["Ge", 0.3364, 0.9105, 0.7996], ["O", 0.258, 0.4916, 0.9516], ["Ge", 0.8696, 0.1262, 0.9015], ["Mg", 0.1006, 0.4923, 0.6449], ["O", 0.6965, 0.2338, 0.7204], ["O", 0.2607, 0.2058, 0.6029], ["N", 0.8659, 0.3585, 0.4305], ["O", 0.26, 0.8526, 0.6954], ["Ge", 0.8067, 0.6241, 0.8388], ["O", 0.0973, 0.201, 0.8146], ["O", 0.4656, 0.3548, 0.6379], ["O", 0.4587, 0.863, 0.5214], ["Mg", 0.7445, 0.3167, 0.8371], ["O", 0.6566, 0.1799, 0.8108], ["Ge", 0.157, 0.6009, 0.9372], ["Ge", 0.2717, 0.1206, 0.6483], ["Ge", 0.1812, 0.4579, 0.7989], ["Mg", 0.1105, 0.8025, 0.5114], ["O", 0.4077, 0.5574, 0.8548], ["Ge", 0.997, 0.2947, 0.8385], ["O", 0.8538, 0.5049, 0.8687], ["O", 0.7633, 0.9198, 0.6778], ["O", 0.5306, 0.3661, 0.553], ["N", 0.3412, 0.6558, 0.7407], ["O", 0.8573, 0.1457, 0.5071], ["O", 0.0955, 0.4225, 0.8426], ["O", 0.3975, 0.3552, 0.9883], ["Mg", 0.1852, 0.1154, 0.4875], ["O", 0.0184, 0.1818, 0.583], ["N", 0.7703, 0.2676, 0.5769], ["Mg", 0.5539, 0.2818, 0.6873], ["O", 0.5085, 0.8347, 0.686], ["O", 0.374, 0.8815, 0.4411], ["O", 0.9795, 0.3597, 0.5157], ["Mg", 0.5112, 0.2265, 0.5923], ["O", 0.06, 0.6583, 0.6467], ["O", 0.7387, 0.4803, 0.5099], ["O", 0.2136, 0.947, 0.5088], ["O", 0.586, 0.163, 0.9814], ["O", 0.076, 0.4881, 0.4519], ["Mg", 0.3227, 0.1961, 0.7683], ["Ge", 0.889, 0.3276, 0.6933], ["O", 0.8927, 0.3805, 0.9828], ["Ge", 0.713, 0.8953, 0.7754], ["O", 0.9252, 0.7906, 0.9574], ["O", 0.0306, 0.3726, 0.6782], ["O", 0.6707, 0.2538, 0.4623], ["O", 0.6022, 0.3948, 0.8516], ["O", 0.0546, 0.9634, 0.833], ["Ge", 0.8772, 0.1656, 0.557], ["Ge", 0.847, 0.8724, 0.5583], ["O", 0.7015, 0.8744, 0.5399], ["O", 0.5462, 0.9495, 0.8917], ["O", 0.9115, 0.7244, 0.8629], ["O", 0.2107, 0.0327, 0.9627], ["Ge", 0.0396, 0.7447, 0.6044], ["O", 0.512, 0.5917, 0.5085], ["O", 0.0694, 0.4502, 0.761], ["Mg", 0.5718, 0.8001, 0.8559], ["Ge", 0.5511, 0.5256, 0.8346], ["Ge", 0.1122, 0.3809, 0.4907], ["O", 0.1863, 0.1343, 0.8868], ["O", 0.6103, 0.1794, 0.6399], ["O", 0.8684, 0.8888, 0.4332]]}, "definitions": "The barrier for holes is the channel's valence edge less the insulator's, and that for electrons is the insulator's conduction edge less the channel's. By our own rule, the glass's valence edge passes over one filled level for every 20 anions, which in oxides usually puts it 0.2 to 0.7 eV under the highest, and with nitrogen can put it further. Its conduction edge passes over up to as many empty levels that are spread over fewer than ten atoms.", "run_times": ["r²SCAN and HSE06 on the channel's crystal in our DFT code (8 atoms): 227 s on 16 vCPUs (AMD EPYC).", "melt, quench and vibrations of the glass with PET-MAD, 6 runs (121 atoms): 3,193 to 3,471 s each on 4 vCPUs (AMD EPYC).", "r²SCAN relaxation of the glass in our DFT code, 6 runs (121 atoms): 292 to 993 s each on 16 vCPUs (AMD EPYC, Intel Xeon).", "levels of the glass in our DFT code, once with HSE06 and twice with dielectric-dependent PBE0, 6 runs (121 atoms): 410 to 2,894 s each on 16 vCPUs (AMD EPYC, Intel Xeon).", "melt and quench of the insulator on the channel with PET-MAD, 10 runs (247 atoms): 771 to 1,704 s each on 16 vCPUs (AMD EPYC, Intel Xeon).", "r²SCAN relaxation of the stack in our DFT code, 10 runs (247 atoms): 193 to 1,068 s each on 16 vCPUs (Intel Xeon)."]}